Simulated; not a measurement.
{"formula": "Ba3YAs3", "space_group": "P2_1/c", "property": "band gap", "method": {"name": "HSE06, without phonons or spin–orbit coupling, but for the values that name the coupling", "program": "dft", "known_error": "In our tests on 150 semiconductors to which it gave 1 to 4 eV, HSE06 missed the measured gap by 0.3 eV on average, and was up to about 1 eV too narrow in ionic ones."}, "notes": ["HSE06's band edges were sought on its k-mesh, at points where the ground state's bands lie at or near their edges, and where its own levels pointed to a narrower gap. So a place that symmetry doesn't fix is usually taken from those bands, and is only rough.", "Coordinates of k are in the reciprocal axes of the conventional cell."], "structure": {"cell": {"a": 9.507, "b": 8.279, "c": 13.18, "beta": 94.72}, "sites": [["Ba", "4e", 0.0818, 0.1585, 0.1338], ["Ba", "4e", 0.3313, 0.7345, 0.796], ["Ba", "4e", 0.3969, 0.2318, 0.9221], ["Y", "4e", 0.1648, 0.594, 0.0569], ["As", "4e", 0.0999, 0.0469, 0.3674], ["As", "4e", 0.2638, 0.6026, 0.5175], ["As", "4e", 0.368, 0.0822, 0.6673]], "relaxed_in": "r²SCAN+rVV10", "starting_structure": "a calculated one from the Alexandria database"}, "values": {"band_gap_eV": 1.97, "gap_type": "indirect", "valence_top_at": "near k = (0.49, 0.38, −0.03)", "conduction_bottom_at": "zone-boundary point k = (0, 0.5, 0)", "least_direct_gap_eV": 2.05, "least_direct_gap_at": "zone-boundary point k = (0, 0.5, 0)", "band_gap_with_spin_orbit_eV": 1.95}, "ground_state": {"method": "r²SCAN+rVV10", "program": "dft", "energy_above_hull_meV_per_atom": 74, "band_gap_eV": 1.6, "magnetic_order": "none"}, "notes_on_the_results": {"notes": ["The gap with spin–orbit coupling is HSE06's, less the 0.02 eV that the coupling takes from the gap in r²SCAN on this structure."]}, "run_times": {"this_property": ["HSE06 single point with band energies (28 atoms, 6 k-points, bands at 7 k-points): 74 s on 32 vCPUs (Intel Xeon).", "r²SCAN single point (28 atoms, 12 k-points): 44 s on 4 vCPUs (Intel Xeon).", "r²SCAN single point (28 atoms, 36 k-points): 22 s on 16 vCPUs (Intel Xeon).", "r²SCAN single point with band energies, 3 runs (28 atoms, 12 k-points): from 13 s (bands at 15 k-points) to 44 s (bands at 45 k-points) on 16 vCPUs, summing to 75 s.", "r²SCAN+SOC single point with band energies (28 atoms, 12 k-points, with a search for the band edges over many further k-points): 66 s on 16 vCPUs (Intel Xeon).", "Together these used 86 vCPU-minutes.", "Of these, the runs added for a study of the band edges with spin–orbit coupling (methods run: r²SCAN, r²SCAN+SOC) used 46 vCPU-minutes.", "A calculation may also rest on runs that weren't added for it."]}}